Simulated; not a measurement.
{"material": "amorphous In₅₆Zn₂₈Al₁₆ oxide", "family": "amorphous oxide semiconductors", "design": {"base": "In", "second": "Al", "second_percent": 16, "third": "Zn", "third_percent": 28, "fourth": null, "fourth_percent": 0}, "nominal_atomic_percent": {"Al": 6.78, "In": 23.73, "O": 57.63, "Zn": 11.86}, "method": "One cell of this glass, which learned potentials quenched from the melt and DFT then relaxed. One cell's values scatter about the glass's. Springs kept the hot anions from pairing. So fast a quench leaves more disorder than a real glass has, and the composition may really crystallise or unmix. VASP then calculated the cells in r²SCAN+rVV10 at one k-point, without spin. A cell counts as relaxed if no force is over 0.15 eV/Å. A learned potential proposes how the ions follow a strain or a field, and directions in which it slides are pinned. That can leave one cell's modulus a fifth too high. The moduli are Voigt's averages, an upper bound. Neighbours are counted within 1.32 times the cation's usual distance to its three nearest anions, and their means are over the cations. The mean bond length averages each kind of bond's median. The formation energy is from the elements' crystals and molecules, whose runs had their own cutoff and k-meshes, with no correction. The electrons' responses are plain r²SCAN's. ε∞ is from our DFT code, by perturbation theory on a 3×3×3 mesh, with the cells as VASP had relaxed them. The ions' part of κ is VASP's, with Born charges from a finite field at one k-point. The spectrum is VASP's, of independent electrons on a 3×3×3 mesh, with the empty bands raised by HSE06's shift. Tauc's line is fitted where α is 30,000 to 200,000 per cm, and no gap is given where it ends well below the cells' lowest transitions. The index is at 633 nm, from our DFT code's ε∞, with that spectrum's dispersion.", "check_against_measurements": {"summary": "Against measurements on dense films and bulk glasses of oxides and oxynitrides, this method's mean error, and its root-mean-square error in a change, were: density 1% low and 5% (45 cases); Young's modulus 18% low and 21% (29 cases); index 1% high and 3% (34 cases); dielectric constant κ 3% low and 37% (76 cases); Tauc gap 13% low and 23% (31 cases, and 1 with no value). Over amorphous materials of all sorts, they were 1% high and 2% for 50 bond lengths, and 1% high and 13% for 53 coordination numbers. No formation energy or thermal conductivity was compared. Those cases had ε∞ from VASP's finite field at one k-point, so the index and κ with our DFT code's ε∞ haven't been compared with measurements.", "properties": {"density": {"bar": "met", "least_change_taken_as_resolved": "12%"}, "Young's modulus": {"bar": "missed, with an error in a change of 21% (23% among films), against a bar of 11% and 64% for predicting no change", "least_change_taken_as_resolved": "26%"}, "refractive index": {"bar": "missed, with an error in a change of 4.1% among films, against a bar of 3.5% and 19% for predicting no change", "least_change_taken_as_resolved": "7%"}, "dielectric constant κ": {"bar": "missed, with an error in a change of 37% (45% among films), against a bar of 15% and 90% for predicting no change", "least_change_taken_as_resolved": "57%"}, "mean bond length": {"bar": "missed, with an error in a change of 2.7% among films, against a bar of 2% and 22% for predicting no change", "least_change_taken_as_resolved": "4%"}, "mean coordination number": {"bar": "missed, with an error in a change of 13% (15% among films), against a bar of 10% and 69% for predicting no change", "least_change_taken_as_resolved": "17%"}}}, "atoms_in_the_cell": {"Al": 7, "In": 23, "O": 57, "Zn": 12}, "density_g_per_cm3": 6.02, "youngs_modulus_gpa": 109.933, "mean_coordination": 5.0, "mean_bond_length_angstrom": 2.06, "formation_energy_ev_per_atom": -1.966, "static_dielectric_constant": 16.303, "refractive_index": 2.079, "bulk_modulus_gpa": 110.464, "shear_modulus_gpa": 41.2, "electronic_dielectric_constant": 4.111, "hse06_gap_between_levels_at_gamma_ev": 2.419, "failures": [], "structure_from_the_learned_potential": {"cubic_cell_side_angstrom": 10.781, "positions_angstrom": {"Al": [[0.48, 8.464, 9.205], [5.612, 4.681, 2.291], [0.388, 8.732, 4.076], [10.748, 3.426, 3.103], [7.438, 10.189, 8.686], [3.984, 4.24, 10.41], [8.542, 2.239, 1.617]], "In": [[1.227, 2.586, 0.3], [3.232, 7.423, 4.729], [9.379, 2.036, 9.444], [9.527, 0.366, 3.799], [9.324, 3.21, 5.94], [7.181, 4.979, 8.491], [6.348, 2.282, 3.764], [2.848, 10.088, 7.372], [10.247, 10.749, 7.122], [6.491, 7.934, 3.465], [5.839, 2.151, 0.146], [4.456, 10.569, 4.308], [8.648, 5.606, 3.569], [10.209, 5.052, 8.588], [9.134, 7.699, 6.484], [1.908, 2.621, 7.949], [4.175, 5.541, 7.329], [8.364, 7.897, 0.352], [5.187, 2.269, 7.514], [5.098, 7.859, 9.57], [3.344, 10.725, 10.258], [0.988, 5.601, 5.617], [5.981, 8.2, 6.565]], "O": [[2.31, 3.993, 9.705], [1.39, 3.596, 2.116], [1.751, 8.081, 3.214], [10.191, 1.483, 1.382], [6.231, 9.555, 4.931], [7.893, 2.006, 0.026], [9.47, 6.629, 1.813], [4.444, 8.337, 3.214], [2.559, 5.295, 4.177], [8.655, 3.368, 8.005], [3.528, 1.138, 8.393], [4.179, 8.845, 0.368], [5.09, 0.647, 2.535], [9.228, 3.787, 2.212], [10.381, 4.67, 4.357], [5.41, 0.245, 10.456], [2.496, 6.642, 6.619], [1.972, 9.424, 9.163], [10.321, 3.895, 10.313], [7.247, 8.899, 1.82], [3.028, 9.538, 5.394], [9.079, 0.068, 8.873], [4.607, 9.052, 7.899], [10.704, 2.102, 4.247], [4.28, 5.066, 1.235], [3.744, 2.571, 0.526], [6.549, 3.25, 1.821], [0.418, 3.996, 6.967], [5.523, 1.397, 5.47], [6.726, 5.963, 2.657], [10.527, 8.779, 7.651], [5.069, 6.611, 5.492], [8.857, 1.045, 5.858], [10.277, 9.457, 2.692], [2.0, 0.499, 0.985], [0.65, 1.624, 9.313], [6.006, 6.689, 8.068], [2.986, 1.661, 4.061], [7.798, 7.068, 4.903], [1.344, 0.874, 6.814], [5.456, 3.651, 9.49], [7.924, 1.211, 2.922], [10.655, 7.364, 5.056], [3.934, 5.963, 9.466], [8.175, 5.932, 10.144], [0.139, 10.16, 5.07], [7.744, 3.857, 4.694], [5.919, 4.214, 6.96], [1.95, 6.625, 1.037], [7.754, 9.22, 7.134], [8.855, 5.839, 7.254], [0.539, 6.702, 9.171], [3.39, 3.536, 6.734], [6.585, 0.774, 7.956], [7.047, 8.868, 9.806], [10.43, 8.781, 0.007], [5.058, 4.012, 3.867]], "Zn": [[0.139, 10.476, 1.05], [2.523, 5.173, 2.231], [3.203, 7.982, 1.752], [5.815, 9.982, 1.219], [1.437, 0.975, 4.894], [9.249, 5.009, 0.668], [0.358, 7.579, 1.581], [6.253, 5.042, 5.215], [7.068, 0.244, 6.102], [2.07, 6.018, 9.98], [3.385, 3.508, 4.738], [3.314, 1.57, 2.14]]}}, "structure_relaxed_by_dft": {"cubic_cell_side_angstrom": 10.768, "positions_angstrom": {"Al": [[0.473, 8.459, 9.196], [5.617, 4.682, 2.281], [0.37, 8.713, 4.065], [10.742, 3.411, 3.103], [7.441, 10.172, 8.676], [3.982, 4.244, 10.386], [8.517, 2.245, 1.618]], "In": [[1.225, 2.58, 0.299], [3.217, 7.427, 4.722], [9.369, 2.024, 9.448], [9.509, 0.366, 3.802], [9.309, 3.215, 5.943], [7.17, 4.961, 8.478], [6.346, 2.293, 3.769], [2.839, 10.076, 7.359], [10.233, 10.739, 7.116], [6.479, 7.931, 3.456], [5.825, 2.142, 0.153], [4.453, 10.567, 4.301], [8.65, 5.606, 3.573], [10.194, 5.038, 8.587], [9.133, 7.683, 6.479], [1.911, 2.613, 7.938], [4.163, 5.539, 7.317], [8.357, 7.889, 0.354], [5.183, 2.263, 7.501], [5.094, 7.849, 9.554], [3.332, 10.709, 10.248], [0.985, 5.586, 5.615], [5.992, 8.182, 6.551]], "O": [[2.305, 3.993, 9.686], [1.4, 3.582, 2.12], [1.748, 8.086, 3.21], [10.172, 1.492, 1.365], [6.225, 9.551, 4.921], [7.872, 1.974, 0.028], [9.459, 6.623, 1.817], [4.438, 8.343, 3.209], [2.556, 5.301, 4.175], [8.64, 3.352, 8.006], [3.527, 1.138, 8.375], [4.172, 8.829, 0.359], [5.096, 0.669, 2.529], [9.222, 3.781, 2.221], [10.375, 4.649, 4.359], [5.388, 0.242, 10.439], [2.479, 6.647, 6.612], [1.965, 9.419, 9.157], [10.311, 3.879, 10.31], [7.239, 8.887, 1.813], [3.016, 9.539, 5.378], [9.08, 0.056, 8.874], [4.583, 9.013, 7.868], [10.697, 2.081, 4.237], [4.285, 5.061, 1.224], [3.732, 2.575, 0.519], [6.566, 3.257, 1.811], [0.42, 3.982, 6.967], [5.506, 1.402, 5.469], [6.726, 5.968, 2.65], [10.525, 8.764, 7.632], [5.045, 6.609, 5.483], [8.843, 1.054, 5.855], [10.244, 9.445, 2.688], [1.989, 0.5, 0.992], [0.654, 1.611, 9.297], [6.019, 6.681, 8.057], [2.993, 1.65, 4.059], [7.774, 7.061, 4.909], [1.342, 0.871, 6.804], [5.455, 3.648, 9.477], [7.91, 1.217, 2.928], [10.626, 7.334, 5.03], [3.934, 5.951, 9.447], [8.176, 5.923, 10.121], [0.125, 10.129, 5.075], [7.736, 3.859, 4.691], [5.911, 4.204, 6.944], [1.948, 6.608, 1.038], [7.762, 9.209, 7.124], [8.858, 5.811, 7.222], [0.525, 6.696, 9.163], [3.378, 3.544, 6.728], [6.571, 0.759, 7.952], [7.042, 8.851, 9.79], [10.411, 8.772, 0.01], [5.053, 4.015, 3.854]], "Zn": [[0.127, 10.465, 1.048], [2.531, 5.159, 2.233], [3.195, 7.977, 1.743], [5.808, 9.977, 1.221], [1.445, 0.947, 4.882], [9.241, 5.003, 0.676], [0.363, 7.568, 1.579], [6.246, 5.054, 5.209], [7.062, 0.249, 6.093], [2.067, 6.018, 9.962], [3.379, 3.508, 4.736], [3.303, 1.583, 2.14]]}}, "run_times": ["r²SCAN response to a field in our DFT code, 4 runs (97 to 99 atoms): 25 to 29 s each on one H100."]}